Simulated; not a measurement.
{"material": "amorphous Hf₄₈Al₃₀Zr₂₂ oxide", "family": "amorphous high-κ oxides", "design": {"base": "Hf", "second": "Zr", "second_percent": 22, "third": "Al", "third_percent": 30, "fourth": null, "fourth_percent": 0, "nitrogen": 0}, "nominal_atomic_percent": {"Al": 10.53, "Hf": 16.84, "O": 64.91, "Zr": 7.72}, "method": "One cell of this glass, which learned potentials quenched from the melt and DFT then relaxed. One cell's values scatter about the glass's. Springs kept the hot anions from pairing. So fast a quench leaves more disorder than a real glass has, and the composition may really crystallise or unmix. VASP then calculated the cells in r²SCAN+rVV10 at one k-point, without spin. A cell counts as relaxed if no force is over 0.15 eV/Å. A learned potential proposes how the ions follow a strain or a field, and directions in which it slides are pinned. That can leave one cell's modulus a fifth too high. The moduli are Voigt's averages, an upper bound. Neighbours are counted within 1.32 times the cation's usual distance to its three nearest anions, and their means are over the cations. The mean bond length averages each kind of bond's median. The formation energy is from the elements' crystals and molecules, whose runs had their own cutoff and k-meshes, with no correction. The electrons' responses are plain r²SCAN's. The spectrum is of independent electrons on a finer mesh, with the empty bands raised by HSE06's shift. Tauc's line is fitted where α is 30,000 to 200,000 per cm, and no gap is given where it ends well below the cells' lowest transitions. The index is at 633 nm, from ε∞ in a finite field, with that spectrum's dispersion.", "check_against_measurements": {"summary": "Against measurements on dense films and bulk glasses of oxides and oxynitrides, this method's mean error, and its root-mean-square error in a change, were: density 1% low and 5% (45 cases); Young's modulus 18% low and 21% (29 cases); index 1% high and 3% (34 cases); dielectric constant κ 3% low and 37% (76 cases); Tauc gap 13% low and 23% (31 cases, and 1 with no value). Over amorphous materials of all sorts, they were 1% high and 2% for 50 bond lengths, and 1% high and 13% for 53 coordination numbers. No formation energy or thermal conductivity was compared.", "properties": {"density": {"bar": "met", "least_change_taken_as_resolved": "12%"}, "Young's modulus": {"bar": "missed, with an error in a change of 21% (23% among films), against a bar of 11% and 64% for predicting no change", "least_change_taken_as_resolved": "26%"}, "refractive index": {"bar": "missed, with an error in a change of 4.1% among films, against a bar of 3.5% and 19% for predicting no change", "least_change_taken_as_resolved": "7%"}, "dielectric constant κ": {"bar": "missed, with an error in a change of 37% (45% among films), against a bar of 15% and 90% for predicting no change", "least_change_taken_as_resolved": "57%"}, "Tauc gap": {"bar": "missed, with an error in a change of 23%, against a bar of 9% and 39% for predicting no change", "least_change_taken_as_resolved": "26%"}, "mean bond length": {"bar": "missed, with an error in a change of 2.7% among films, against a bar of 2% and 22% for predicting no change", "least_change_taken_as_resolved": "4%"}, "mean coordination number": {"bar": "missed, with an error in a change of 13% (15% among films), against a bar of 10% and 69% for predicting no change", "least_change_taken_as_resolved": "17%"}}}, "atoms_in_the_cell": {"Al": 10, "Hf": 17, "O": 65, "Zr": 8}, "density_g_per_cm3": 7.054, "youngs_modulus_gpa": 167.297, "mean_coordination": 5.886, "mean_bond_length_angstrom": 2.051, "formation_energy_ev_per_atom": -3.585, "static_dielectric_constant": 17.434, "refractive_index": 2.019, "tauc_gap_ev": 5.528, "bulk_modulus_gpa": 144.168, "shear_modulus_gpa": 64.02, "electronic_dielectric_constant": 3.964, "hse06_gap_between_levels_at_gamma_ev": 5.385, "failures": [], "structure_from_the_learned_potential": {"cubic_cell_side_angstrom": 10.619, "positions_angstrom": {"Al": [[5.958, 7.768, 9.951], [4.24, 3.038, 3.475], [9.101, 5.187, 4.873], [5.185, 2.697, 6.637], [4.215, 9.266, 7.942], [8.441, 9.018, 10.202], [8.903, 8.559, 6.922], [7.446, 2.361, 1.252], [10.43, 9.62, 1.514], [6.19, 3.65, 9.155]], "Hf": [[10.182, 1.437, 9.778], [10.448, 0.192, 4.728], [3.081, 0.36, 5.447], [7.207, 2.28, 4.353], [0.806, 9.107, 8.071], [6.921, 0.334, 8.016], [2.17, 1.154, 2.136], [5.968, 9.408, 5.319], [3.19, 8.881, 0.304], [2.661, 3.892, 0.097], [8.43, 6.94, 1.871], [4.859, 6.162, 7.411], [5.525, 4.53, 1.315], [1.89, 2.162, 7.777], [4.556, 1.355, 10.479], [8.287, 6.051, 8.655], [1.101, 5.583, 7.543]], "O": [[7.769, 8.975, 1.409], [6.6, 6.103, 1.868], [6.386, 8.312, 3.675], [6.5, 0.314, 3.944], [2.578, 3.973, 3.829], [2.28, 7.392, 1.391], [1.981, 5.22, 9.378], [7.804, 4.12, 8.314], [1.63, 9.84, 4.546], [9.598, 10.322, 0.087], [1.5, 10.102, 1.226], [2.643, 9.444, 7.041], [10.174, 4.678, 6.276], [7.91, 3.973, 5.304], [5.152, 4.077, 7.702], [1.228, 1.475, 5.867], [3.983, 10.584, 1.424], [5.278, 2.885, 4.91], [7.877, 7.267, 10.312], [9.826, 10.051, 3.067], [5.941, 1.805, 9.023], [5.029, 8.091, 6.699], [6.459, 0.879, 0.896], [0.654, 1.937, 3.293], [6.877, 1.956, 6.595], [9.516, 5.395, 1.161], [2.962, 6.296, 6.782], [6.823, 9.37, 9.356], [9.407, 8.751, 8.634], [7.586, 9.628, 6.527], [6.006, 2.864, 2.507], [5.178, 10.515, 6.991], [8.329, 6.4, 3.849], [0.794, 7.446, 6.865], [3.923, 10.339, 9.453], [3.753, 5.399, 0.979], [7.026, 3.763, 0.185], [8.411, 6.886, 6.891], [1.471, 6.737, 4.155], [0.004, 2.918, 8.326], [2.861, 2.216, 9.511], [4.731, 4.831, 3.214], [3.344, 1.458, 3.807], [1.007, 2.347, 0.695], [10.276, 4.396, 3.753], [9.165, 1.712, 5.332], [10.158, 7.912, 1.146], [1.923, 3.895, 6.697], [0.965, 0.45, 8.587], [9.078, 2.443, 0.442], [4.298, 7.893, 9.136], [8.44, 2.623, 2.751], [3.996, 7.045, 4.047], [3.641, 1.836, 6.796], [1.548, 8.206, 9.687], [6.154, 6.157, 9.052], [5.967, 5.843, 5.831], [4.711, 3.597, 10.247], [3.544, 2.581, 1.57], [10.25, 6.009, 9.065], [4.087, 9.495, 4.657], [8.699, 1.229, 8.379], [1.318, 4.845, 1.433], [5.159, 8.356, 0.863], [10.179, 9.584, 6.284]], "Zr": [[6.094, 9.819, 2.08], [2.556, 7.865, 5.322], [10.189, 3.491, 1.875], [0.718, 6.484, 0.233], [5.964, 6.326, 3.986], [1.029, 3.394, 4.88], [2.796, 5.892, 2.851], [8.858, 2.921, 7.008]]}}, "structure_relaxed_by_dft": {"cubic_cell_side_angstrom": 10.61, "positions_angstrom": {"Al": [[5.954, 7.759, 9.958], [4.225, 3.03, 3.464], [9.099, 5.167, 4.854], [5.19, 2.699, 6.627], [4.224, 9.257, 7.934], [8.431, 9.019, 10.207], [8.906, 8.56, 6.946], [7.444, 2.363, 1.249], [10.419, 9.622, 1.513], [6.178, 3.655, 9.14]], "Hf": [[10.17, 1.447, 9.769], [10.462, 0.184, 4.73], [3.122, 0.354, 5.461], [7.196, 2.274, 4.329], [0.819, 9.112, 8.06], [6.919, 0.338, 7.994], [2.177, 1.156, 2.13], [5.985, 9.375, 5.307], [3.175, 8.87, 0.304], [2.655, 3.894, 0.09], [8.411, 6.957, 1.885], [4.841, 6.165, 7.425], [5.516, 4.526, 1.305], [1.891, 2.156, 7.772], [4.555, 1.355, 10.45], [8.267, 6.032, 8.677], [1.093, 5.581, 7.536]], "O": [[7.744, 8.984, 1.406], [6.601, 6.094, 1.867], [6.386, 8.283, 3.664], [6.495, 0.303, 3.947], [2.563, 3.957, 3.809], [2.264, 7.386, 1.393], [1.977, 5.214, 9.363], [7.783, 4.107, 8.297], [1.653, 9.818, 4.565], [9.573, 10.341, 0.106], [1.498, 10.088, 1.227], [2.653, 9.438, 7.037], [10.149, 4.679, 6.276], [7.896, 3.965, 5.274], [5.139, 4.081, 7.689], [1.254, 1.452, 5.871], [3.971, 10.585, 1.408], [5.266, 2.881, 4.899], [7.858, 7.268, 10.311], [9.824, 10.016, 3.078], [5.931, 1.809, 8.995], [5.026, 8.086, 6.695], [6.452, 0.885, 0.891], [0.661, 1.898, 3.304], [6.874, 1.953, 6.572], [9.503, 5.411, 1.177], [2.954, 6.286, 6.78], [6.811, 9.365, 9.343], [9.414, 8.77, 8.652], [7.59, 9.624, 6.527], [6.03, 2.867, 2.509], [5.166, 10.513, 6.95], [8.322, 6.392, 3.857], [0.783, 7.443, 6.861], [3.927, 10.322, 9.431], [3.749, 5.403, 0.964], [7.014, 3.758, 0.173], [8.375, 6.899, 6.939], [1.46, 6.73, 4.142], [0.015, 2.925, 8.319], [2.852, 2.204, 9.516], [4.716, 4.814, 3.199], [3.352, 1.447, 3.802], [1.009, 2.338, 0.698], [10.271, 4.376, 3.75], [9.182, 1.711, 5.33], [10.125, 7.929, 1.109], [1.913, 3.891, 6.682], [0.969, 0.456, 8.594], [9.071, 2.476, 0.427], [4.301, 7.874, 9.12], [8.455, 2.597, 2.743], [3.995, 7.028, 4.045], [3.649, 1.846, 6.807], [1.551, 8.195, 9.675], [6.136, 6.128, 9.079], [5.956, 5.846, 5.84], [4.698, 3.589, 10.226], [3.555, 2.598, 1.583], [10.233, 6.005, 9.059], [4.107, 9.484, 4.626], [8.688, 1.235, 8.372], [1.314, 4.839, 1.422], [5.139, 8.346, 0.864], [10.178, 9.594, 6.306]], "Zr": [[6.065, 9.822, 2.086], [2.557, 7.863, 5.307], [10.183, 3.493, 1.867], [0.704, 6.485, 0.227], [5.958, 6.292, 3.986], [1.031, 3.373, 4.88], [2.786, 5.886, 2.839], [8.853, 2.923, 6.993]]}}, "run_times": ["melt and quench on the learned potential PET-MAD-S 1.6 (with VASP's single points, to correct its pressure), 6 runs (97 to 102 atoms): 5,324 to 8,437 s each on 4 vCPUs (AMD EPYC).", "r²SCAN+rVV10 relaxation in VASP, 6 runs (97 to 102 atoms): 214 to 647 s each on 16 vCPUs (AMD EPYC, Intel Xeon).", "r²SCAN response to a field in VASP, 4 runs (100 to 102 atoms): 773 to 2,454 s each on 16 vCPUs (AMD EPYC, Intel Xeon).", "r²SCAN+rVV10 force constants in VASP, 4 runs (100 to 102 atoms): 571 to 814 s each on 16 vCPUs (AMD EPYC).", "r²SCAN+rVV10 elastic constants in VASP, 6 runs (97 to 102 atoms): 908 to 1,195 s each on 16 vCPUs (AMD EPYC).", "HSE06 levels in VASP, 4 runs (100 to 102 atoms): 206 to 351 s each on 16 vCPUs (AMD EPYC, Intel Xeon).", "r²SCAN optical spectrum in VASP, 4 runs (100 to 102 atoms): 564 to 1,121 s each on 16 vCPUs (AMD EPYC)."]}